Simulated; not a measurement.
{"material": "Ir(111) on ZnO(10−10) (wurtzite structure)", "family": "metal films on oxides and halides", "design": {"metal": "Ir(111)", "substrate": "ZnO(10-10)"}, "interface": "Ir(111) on ZnO(10−10) (wurtzite structure)", "metal_structure": "fcc", "model": "A clean film on a clean face, at 0 K. It is strained to a common cell with at least six of its atoms to a layer, and never to a smaller one or a multiple of that, even where the two lattices match, so it usually meets the face at many different sites. The work of adhesion is the work to part them, or twice the metal's surface energy if that is less. The contact angle follows from it by the Young–Dupré equation.", "method": "r²SCAN+rVV10 with PAW at 450 eV, in the DFT code. The learned potential PET-MAD searched for the face's reconstruction and the film's placing, and DFT relaxed the lowest that it found, with the ceramic's lower half held and the film's outer layers rigid. There is no dipole correction. Each material's crystal and surface energy, and an insulator's band edges, were calculated once beforehand, and aren't among this design's timed runs.", "check_against_measurements": {"summary": "The work of adhesion was compared with published wetting, mostly read at second hand (Harding 1970, Ogino 1973, Li 1992, Gladkikh 2015, and others). Nearly all is of liquid drops, whose works were divided by 0.78, the median ratio of the liquids' measured tensions to the calculated surface energies. On 46 pairs, changes were 0.73 J/m² off, against 0.84 for predicting none, but changes of substrate alone were no better than predicting none, and Fe, Co and Ni on silica came out about 1 J/m² too low. So the least change is supported only for a change of metal. A single contact angle, fitted to all pairs, does better, at 0.60. Pairs that reacted in the laboratory were left out, though some are allowed here, such as Ti on MgO. The angle was not scored, and the height and the barrier are unchecked. Three pairs that were found later, on Y₂O₃ and BaTiO₃, were missed by 0.4 to 0.6 J/m², and leave those figures nearly as they are. Only 16 of the listed crystals were compared, so the rest are unchecked, as are films of Sb, Bi and compounds.", "properties": {"work of adhesion": {"bar": "missed, with an error in a change of 0.73 J/m² where at most 0.45 was allowed, and 73% of signs right where 80% were needed", "least_change_taken_as_resolved": "0.8 J/m²"}}, "failed": {"a work of adhesion's change between two substrates": "an error in a change of 0.68 J/m², against a bar of 0.45 and 0.60 for predicting no change"}}, "warnings": ["A barrier below about 1 eV may be no barrier at all, since r²SCAN's Fermi level stops near its own conduction edge, which lies up to 0.8 eV below HSE06's."], "work_of_adhesion_J_per_m2": 1.7, "work_to_part_J_per_m2": 1.7, "work_to_part_before_sides_relax_J_per_m2": 2.3, "work_to_part_by_PET_MAD_J_per_m2": 1.24, "contact_angle_degrees": 115, "metal_surface_energy_J_per_m2": 2.91, "ceramic_surface_energy_mean_of_both_faces_J_per_m2": 1.3, "first_layer_above_highest_ceramic_atom_angstrom": 2.18, "first_layer_to_nearest_ceramic_atom": {"Ir–Zn": {"least_angstrom": 2.5, "mean_angstrom": 2.82}, "Ir–O": {"least_angstrom": 2.15, "mean_angstrom": 2.83}}, "in_the_top_angstrom_of_a_cell_of_the_bare_face": "2 O and 2 Zn", "area_angstrom2": 100.5, "film_principal_strains": [0.0061, -0.0189], "angle_as_laid_between_film_shortest_in_plane_bond_and_face_shortest_repeat_degrees": 13.9, "k_mesh": [3, 3, 1], "electron_barrier_with_HSE06_edges_eV": 0.56, "ceramic_HSE06_gap_on_its_mesh_eV": 2.56, "barrier_range_over_the_middle_atoms_eV": 0.48, "barrier_definition": "The bulk's HSE06 conduction edge, lined up on the electrostatic potential at the slab's middle atoms, less the slab's r²SCAN+rVV10 Fermi level. The range is the span of those atoms' line-ups. That span is between single sites of a thin, relaxed slab, and isn't the mean's error. In 173 test designs the innermost atoms alone moved the mean by at most about 0.25 eV.", "bulk_HSE06_and_r2SCAN_edges_seconds_on_16_CPUs": 14, "structure_relaxed_by_PET_MAD": {"cell_angstrom": [[-9.676, 0.0, 0.0], [-3.225, -10.391, 0.0], [0.0, 0.0, 26.418]], "elements": ["Zn", "Zn", "Zn", "Zn", "Zn", "Zn", "O", "O", "O", "O", "O", "O", "Zn", "Zn", "Zn", "Zn", "Zn", "Zn", "O", "O", "O", "O", "O", "O", "Zn", "Zn", "Zn", "Zn", "Zn", "Zn", "O", "O", "O", "O", "O", "O", "Zn", "Zn", "Zn", "Zn", "Zn", "Zn", "O", "O", "O", "O", "O", "O", "Zn", "Zn", "Zn", "Zn", "Zn", "Zn", "O", "O", "O", "O", "O", "O", "Zn", "Zn", "Zn", "Zn", "Zn", "Zn", "O", "O", "O", "O", "O", "O", "Ir", "Ir", "Ir", "Ir", "Ir", "Ir", "Ir", "Ir", "Ir", "Ir", "Ir", "Ir", "Ir", "Ir", "Ir", "Ir", "Ir", "Ir", "Ir", "Ir", "Ir", "Ir", "Ir", "Ir", "Ir", "Ir", "Ir", "Ir", "Ir", "Ir", "Ir", "Ir", "Ir", "Ir", "Ir", "Ir", "Ir", "Ir", "Ir", "Ir", "Ir", "Ir", "Ir", "Ir", "Ir", "Ir", "Ir", "Ir", "Ir", "Ir", "Ir", "Ir", "Ir", "Ir", "Ir", "Ir", "Ir", "Ir", "Ir", "Ir", "Ir", "Ir", "Ir", "Ir"], "positions_angstrom": [[-6.453, -5.029, 5.77], [-3.228, -5.029, 5.77], [-6.453, -10.224, 5.77], [-9.678, -5.029, 5.77], [-3.228, -10.224, 5.77], [-9.678, -10.224, 5.77], [-6.45, -3.21, 5.5], [-3.225, -3.21, 5.5], [-6.45, -8.405, 5.5], [-9.675, -3.21, 5.5], [-3.225, -8.405, 5.5], [-9.675, -8.405, 5.5], [-8.062, -2.612, 6.318], [-4.837, -2.612, 6.318], [-8.062, -7.808, 6.318], [-1.612, -2.612, 6.318], [-4.837, -7.808, 6.318], [-11.287, -7.808, 6.318], [-8.066, -0.645, 6.381], [-4.84, -0.645, 6.381], [-8.066, -5.841, 6.381], [-1.615, -0.645, 6.381], [-4.84, -5.841, 6.381], [-11.291, -5.841, 6.381], [-8.063, -5.194, 8.28], [-4.838, -5.194, 8.28], [-8.063, -10.389, 8.28], [-1.613, -5.194, 8.28], [-4.838, -10.389, 8.28], [-11.288, -10.389, 8.28], [-8.063, -3.222, 8.28], [-4.838, -3.222, 8.28], [-8.063, -8.418, 8.28], [-1.613, -3.222, 8.28], [-4.838, -8.418, 8.28], [-11.288, -8.418, 8.28], [-6.456, -2.606, 9.167], [-3.22, -2.647, 9.195], [-6.452, -7.764, 9.143], [-9.674, -2.62, 9.18], [-3.226, -7.758, 9.167], [-9.673, -7.791, 9.175], [-6.427, -0.635, 9.178], [-3.219, -0.653, 9.198], [-6.464, -5.792, 9.234], [-9.684, -0.64, 9.174], [-3.235, -5.781, 9.293], [-9.684, -5.811, 9.235], [-6.609, -5.174, 11.117], [-3.269, -5.269, 11.256], [-3.137, 0.032, 11.022], [-9.786, -5.235, 11.141], [0.043, 0.028, 11.026], [-6.301, -0.065, 11.077], [-6.447, -3.213, 11.053], [-3.118, -3.278, 11.079], [-6.469, -8.401, 11.004], [-9.671, -3.257, 11.056], [-3.301, -8.393, 11.037], [-9.627, -8.49, 11.022], [-8.064, -2.538, 12.012], [-4.77, -2.644, 11.903], [-8.061, -7.929, 12.044], [-1.514, -2.555, 12.049], [-4.917, -7.831, 12.025], [-11.283, -8.101, 11.97], [-7.992, -0.622, 11.774], [-4.655, -0.639, 12.06], [-8.193, -5.922, 12.06], [-1.552, -0.47, 12.058], [-5.037, -5.79, 12.111], [-11.305, -6.087, 12.071], [-12.861, -4.816, 14.392], [-10.238, -4.154, 14.346], [-17.266, -3.532, 14.354], [-14.685, -2.913, 14.398], [-13.642, -7.48, 14.385], [-11.058, -6.711, 14.18], [-18.057, -6.093, 14.174], [-15.407, -5.494, 14.2], [-14.487, -10.121, 14.094], [-11.861, -9.408, 14.312], [-18.934, -8.739, 14.301], [-16.262, -8.111, 14.285], [-12.082, -2.268, 14.404], [-12.645, -12.0, 14.364], [-19.75, -11.341, 14.346], [-17.158, -10.719, 14.174], [-14.359, -4.434, 16.552], [-11.726, -3.778, 16.561], [-9.095, -3.138, 16.542], [-16.167, -2.464, 16.552], [-15.161, -7.041, 16.517], [-12.53, -6.369, 16.545], [-9.887, -5.727, 16.481], [-16.936, -5.104, 16.47], [-15.969, -9.651, 16.435], [-13.362, -8.996, 16.497], [-10.73, -8.28, 16.475], [-17.772, -7.661, 16.472], [-16.78, -12.195, 16.545], [-14.15, -11.567, 16.535], [-11.529, -10.906, 16.555], [-18.582, -10.252, 16.505], [-15.84, -3.994, 18.704], [-13.22, -3.344, 18.704], [-10.599, -2.695, 18.704], [-7.979, -2.046, 18.704], [-16.646, -6.592, 18.704], [-14.026, -5.942, 18.704], [-11.405, -5.293, 18.704], [-8.785, -4.643, 18.704], [-17.452, -9.189, 18.704], [-14.832, -8.54, 18.704], [-12.212, -7.89, 18.704], [-9.591, -7.241, 18.704], [-18.259, -11.787, 18.704], [-15.638, -11.138, 18.704], [-13.018, -10.488, 18.704], [-10.397, -9.839, 18.704], [-12.883, -4.86, 20.918], [-10.263, -4.21, 20.918], [-17.318, -3.561, 20.918], [-14.698, -2.911, 20.918], [-13.69, -7.458, 20.918], [-11.069, -6.808, 20.918], [-18.124, -6.159, 20.918], [-15.504, -5.509, 20.918], [-14.496, -10.055, 20.918], [-11.876, -9.406, 20.918], [-18.931, -8.756, 20.918], [-16.31, -8.107, 20.918], [-12.077, -2.262, 20.918], [-12.682, -12.004, 20.918], [-19.737, -11.354, 20.918], [-17.116, -10.705, 20.918]]}, "structure_relaxed_by_DFT": {"cell_angstrom": [[-9.676, 0.0, 0.0], [-3.225, -10.391, 0.0], [0.0, 0.0, 26.418]], "elements": ["Zn", "Zn", "Zn", "Zn", "Zn", "Zn", "O", "O", "O", "O", "O", "O", "Zn", "Zn", "Zn", "Zn", "Zn", "Zn", "O", "O", "O", "O", "O", "O", "Zn", "Zn", "Zn", "Zn", "Zn", "Zn", "O", "O", "O", "O", "O", "O", "Zn", "Zn", "Zn", "Zn", "Zn", "Zn", "O", "O", "O", "O", "O", "O", "Zn", "Zn", "Zn", "Zn", "Zn", "Zn", "O", "O", "O", "O", "O", "O", "Zn", "Zn", "Zn", "Zn", "Zn", "Zn", "O", "O", "O", "O", "O", "O", "Ir", "Ir", "Ir", "Ir", "Ir", "Ir", "Ir", "Ir", "Ir", "Ir", "Ir", "Ir", "Ir", "Ir", "Ir", "Ir", "Ir", "Ir", "Ir", "Ir", "Ir", "Ir", "Ir", "Ir", "Ir", "Ir", "Ir", "Ir", "Ir", "Ir", "Ir", "Ir", "Ir", "Ir", "Ir", "Ir", "Ir", "Ir", "Ir", "Ir", "Ir", "Ir", "Ir", "Ir", "Ir", "Ir", "Ir", "Ir", "Ir", "Ir", "Ir", "Ir", "Ir", "Ir", "Ir", "Ir", "Ir", "Ir", "Ir", "Ir", "Ir", "Ir", "Ir", "Ir"], "positions_angstrom": [[-6.453, -5.029, 5.77], [-3.228, -5.029, 5.77], [-6.453, -10.224, 5.77], [-9.678, -5.029, 5.77], [-3.228, -10.224, 5.77], [-9.678, -10.224, 5.77], [-6.45, -3.21, 5.5], [-3.225, -3.21, 5.5], [-6.45, -8.405, 5.5], [-9.675, -3.21, 5.5], [-3.225, -8.405, 5.5], [-9.675, -8.405, 5.5], [-8.062, -2.612, 6.318], [-4.837, -2.612, 6.318], [-8.062, -7.808, 6.318], [-1.612, -2.612, 6.318], [-4.837, -7.808, 6.318], [-11.287, -7.808, 6.318], [-8.066, -0.645, 6.381], [-4.84, -0.645, 6.381], [-8.066, -5.841, 6.381], [-1.615, -0.645, 6.381], [-4.84, -5.841, 6.381], [-11.291, -5.841, 6.381], [-8.063, -5.194, 8.28], [-4.838, -5.194, 8.28], [-8.063, -10.389, 8.28], [-1.613, -5.194, 8.28], [-4.838, -10.389, 8.28], [-11.288, -10.389, 8.28], [-8.063, -3.222, 8.28], [-4.838, -3.222, 8.28], [-8.063, -8.418, 8.28], [-1.613, -3.222, 8.28], [-4.838, -8.418, 8.28], [-11.288, -8.418, 8.28], [-6.456, -2.603, 9.152], [-3.218, -2.647, 9.187], [-6.452, -7.758, 9.13], [-9.676, -2.612, 9.169], [-3.226, -7.766, 9.169], [-9.673, -7.783, 9.166], [-6.43, -0.636, 9.166], [-3.218, -0.659, 9.179], [-6.464, -5.792, 9.214], [-9.679, -0.633, 9.188], [-3.235, -5.788, 9.274], [-9.683, -5.809, 9.221], [-6.614, -5.177, 11.106], [-3.275, -5.276, 11.24], [-3.111, 0.03, 11.01], [-9.788, -5.241, 11.14], [0.084, 0.017, 11.06], [-6.286, -0.059, 11.061], [-6.436, -3.22, 11.016], [-3.11, -3.289, 11.053], [-6.475, -8.412, 10.969], [-9.662, -3.267, 11.027], [-3.306, -8.408, 11.022], [-9.645, -8.495, 10.99], [-8.052, -2.58, 11.967], [-4.762, -2.634, 11.856], [-8.07, -7.954, 12.01], [-1.508, -2.568, 12.014], [-4.938, -7.847, 12.002], [-11.292, -8.104, 11.961], [-7.944, -0.648, 11.819], [-4.641, -0.633, 12.007], [-8.193, -5.953, 12.015], [-1.536, -0.484, 12.032], [-5.038, -5.8, 12.059], [-11.314, -6.099, 12.03], [-12.862, -4.829, 14.316], [-10.249, -4.172, 14.278], [-17.285, -3.551, 14.292], [-14.696, -2.925, 14.327], [-13.644, -7.481, 14.314], [-11.058, -6.728, 14.168], [-18.068, -6.105, 14.151], [-15.412, -5.509, 14.164], [-14.478, -10.128, 14.106], [-11.863, -9.414, 14.254], [-18.938, -8.751, 14.24], [-16.278, -8.111, 14.234], [-12.102, -2.284, 14.331], [-12.654, -12.016, 14.299], [-19.756, -11.35, 14.264], [-17.159, -10.734, 14.141], [-14.365, -4.443, 16.47], [-11.732, -3.784, 16.482], [-9.101, -3.135, 16.466], [-16.175, -2.465, 16.466], [-15.166, -7.042, 16.435], [-12.543, -6.374, 16.461], [-9.902, -5.73, 16.412], [-16.952, -5.104, 16.404], [-15.982, -9.65, 16.37], [-13.372, -9.003, 16.422], [-10.737, -8.294, 16.401], [-17.776, -7.665, 16.398], [-16.791, -12.204, 16.461], [-14.164, -11.578, 16.452], [-11.544, -10.92, 16.474], [-18.599, -10.267, 16.422], [-15.849, -4.002, 18.633], [-13.229, -3.352, 18.633], [-10.608, -2.703, 18.633], [-7.988, -2.054, 18.633], [-16.655, -6.6, 18.633], [-14.035, -5.95, 18.633], [-11.414, -5.301, 18.633], [-8.794, -4.651, 18.633], [-17.462, -9.197, 18.633], [-14.841, -8.548, 18.633], [-12.221, -7.898, 18.633], [-9.6, -7.249, 18.633], [-18.268, -11.795, 18.633], [-15.647, -11.146, 18.633], [-13.027, -10.496, 18.633], [-10.406, -9.847, 18.633], [-12.892, -4.868, 20.846], [-10.272, -4.218, 20.846], [-17.327, -3.569, 20.846], [-14.707, -2.92, 20.846], [-13.699, -7.466, 20.846], [-11.078, -6.816, 20.846], [-18.133, -6.167, 20.846], [-15.513, -5.517, 20.846], [-14.505, -10.063, 20.846], [-11.885, -9.414, 20.846], [-18.94, -8.764, 20.846], [-16.319, -8.115, 20.846], [-12.086, -2.27, 20.846], [-12.691, -12.012, 20.846], [-19.746, -11.362, 20.846], [-17.126, -10.713, 20.846]]}, "run_times": ["search of a film's placings with PET-MAD (136 atoms): 106 s on 16 vCPUs (AMD EPYC).", "r²SCAN+rVV10 relaxation of a slab, 5 runs (64 to 136 atoms): 65 to 511 s each on 16 vCPUs (AMD EPYC, Intel Xeon).", "r²SCAN+rVV10 levels of a slab (136 atoms): 155 s on 16 vCPUs (Intel Xeon)."]}